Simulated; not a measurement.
{"material": "amorphous Hf₇₁Ti₂₉ oxide", "nominal_atomic_percent": {"Hf": 23.67, "O": 66.67, "Ti": 9.67}, "how_its_cells_were_made": "The learned potential PET-MAD-S 1.6 cooled 6 melts of about 102 atoms (starting temperature 4100 to 4400 K) at 90 to 97 K/ps, with its pressure corrected to DFT's, to 45% of their starting temperature, and then to 300 K in a few ps. VASP, in r²SCAN+rVV10 without spin, then relaxed each glass's atoms and volume at 0 K. Springs kept the hot anions from pairing. So fast a quench leaves more disorder than a real glass has, and the composition may really crystallise or unmix.", "cell": "Number 4 of 6. One cell's values scatter about the glass's.", "atoms_in_the_cell": {"Hf": 24, "O": 68, "Ti": 10}, "structure": {"method": "A learned potential's quench, last relaxed in r²SCAN+rVV10 by our DFT code.", "cubic_cell_side_angstrom": 10.697, "positions_angstrom": {"Hf": [[4.02, 3.73, 4.24], [10.37, 0.17, 4.9], [8.99, 3.63, 4.28], [4.73, 2.98, 10.06], [3.95, 5.09, 7.15], [1.1, 6.41, 7.39], [9.61, 2.71, 0.89], [9.53, 4.67, 8.84], [0.55, 8.07, 10.16], [1.21, 5.26, 3.42], [1.88, 4.77, 10.39], [2.76, 7.66, 4.76], [7.15, 7.59, 9.92], [8.96, 1.46, 7.6], [3.25, 0.3, 5.34], [0.42, 8.9, 2.42], [5.48, 5.55, 1.19], [6.88, 4.79, 7.12], [9.47, 7.05, 5.16], [3.62, 8.15, 0.49], [9.23, 5.77, 1.51], [5.92, 8.27, 6.32], [6.62, 2.64, 2.11], [1.11, 1.5, 9.49]], "O": [[5.27, 7.03, 10.35], [5.62, 6.4, 7.05], [9.49, 1.56, 9.75], [5.24, 4.16, 8.42], [0.13, 6.14, 9.38], [0.32, 3.51, 9.81], [9.89, 7.37, 7.1], [2.18, 6.79, 0.02], [8.34, 3.94, 2.34], [0.83, 6.55, 5.32], [6.86, 8.57, 8.14], [4.73, 9.58, 1.52], [9.53, 10.02, 1.48], [9.71, 5.81, 3.49], [7.06, 8.66, 2.83], [8.94, 4.44, 0.03], [10.21, 2.35, 2.93], [7.11, 1.05, 6.57], [9.72, 10.23, 6.7], [6.32, 3.86, 0.41], [5.36, 4.24, 2.84], [10.16, 8.74, 4.28], [10.17, 7.51, 1.17], [4.04, 1.63, 3.9], [6.3, 0.59, 2.82], [8.21, 10.54, 8.57], [5.28, 4.2, 5.77], [8.25, 5.14, 5.58], [2.73, 2.71, 9.84], [0.67, 1.75, 0.84], [5.49, 1.36, 9.09], [2.21, 3.39, 3.05], [8.04, 1.44, 1.17], [3.82, 4.68, 0.4], [4.58, 7.16, 2.19], [0.29, 3.99, 4.75], [2.17, 9.32, 5.89], [2.66, 0.83, 1.66], [0.29, 1.98, 7.67], [1.36, 8.23, 8.31], [4.52, 9.7, 7.01], [4.36, 1.53, 6.51], [3.08, 5.54, 4.2], [9.53, 2.02, 5.59], [1.47, 1.36, 5.3], [7.39, 9.47, 0.25], [7.83, 5.92, 8.64], [0.88, 10.69, 3.27], [0.12, 4.57, 7.22], [8.56, 0.08, 3.93], [2.45, 5.19, 8.49], [3.01, 6.87, 6.67], [1.74, 9.05, 0.9], [0.54, 4.88, 1.48], [3.71, 9.02, 9.45], [4.96, 1.88, 1.13], [1.63, 7.37, 3.07], [0.2, 10.2, 9.83], [9.18, 8.39, 9.45], [7.19, 2.56, 4.17], [7.89, 8.18, 5.88], [3.63, 9.67, 3.76], [8.22, 3.36, 7.86], [2.65, 3.74, 6.14], [5.96, 9.92, 4.95], [7.41, 6.47, 0.97], [2.32, 0.34, 8.23], [4.82, 7.6, 4.73]], "Ti": [[5.27, 8.64, 3.18], [7.72, 10.14, 1.97], [5.5, 0.65, 7.5], [7.04, 0.7, 4.66], [0.93, 3.08, 6.23], [4.25, 0.56, 2.25], [2.79, 9.38, 7.95], [1.32, 1.77, 2.57], [9.11, 10.41, 10.22], [8.74, 8.85, 7.58]]}}, "density": {"method": "The volume that VASP's r²SCAN+rVV10 gave after the learned potential's quench.", "known_error": "It was 4% from the measured density (root mean square) in 45 oxide glasses and dense films.", "g_per_cm3": 7.94}, "thermal_conductivity": {"method": "Calculated by the harmonic theory of Allen and Feldman, in r²SCAN+rVV10 without spin, by our plane-wave PAW DFT code. That relaxed the cell's atoms again at its volume, to 0.003 eV/Å, and found its force constants by perturbation theory, at 500 eV and Γ. They were interpolated to 4×4×4 wavevectors, with the long-ranged forces of the Born charges. A mode's diffusivity sums its couplings to the others by the heat flux, and we gave that sum's delta function a Gaussian's standard deviation of 1.1 meV, which is four spacings of the lower half of the modes. The modes have Bose–Einstein statistics, and the structure is frozen at every temperature. Anharmonicity, the long free paths of sound waves, any electrons' heat and a film's interfaces are left out.", "known_error": "It usually reads low, and it failed its check on films. For about 55 bulk oxide glasses at room temperature, it gave a median 0.8 of the measured value, and 0.65 to 1.1 for eight in ten. About a quarter of those were measured as diffusivities, which we multiplied by our own heat capacities. For 19 oxide and nitride films the median was 0.8 too, but that range was 0.5 to 1.6, and it predicted the changes between one laboratory's films no better than assuming none. In–Zn and In–Ga–Zn oxides read 0.45 to 0.75, and no oxide of Hf or Zr could be checked. Other temperatures are nearly unchecked, and the cold values can be much lower still, as Si₃N₄'s was at 100 K.", "at_300_k_w_per_m_k": 0.871, "along_x_y_and_z_at_300_k_w_per_m_k": [0.896, 0.824, 0.893], "by_temperature_w_per_m_k": {"100 K": 0.404, "150 K": 0.575, "200 K": 0.706, "250 K": 0.802, "300 K": 0.871, "400 K": 0.958, "500 K": 1.01, "600 K": 1.04}}, "dielectric_response": {"method": "Perturbation theory in r²SCAN+rVV10 by our DFT code, on a shifted 2×2×2 mesh, with the ions' part from the harmonic modes at Γ. One soft mode can dominate that part in a cell.", "known_error": "These weren't themselves checked against measurements. In 356 oxide cells both constants were a median 2% above those of a method in VASP, whose static constant erred by about 25% against measured oxides. That one was 1.6 to 1.8 times too high for five of nine films with much La or Zr, and only 0.4 to 0.6 of the four highest measured constants, those of Nb₂O₅, SrTa₂O₆, LaLuO₃ and a bismuth borate.", "electronic_dielectric_constant": 4.69, "static_dielectric_constant": 22.4, "mean_born_charges_e": {"Hf": 5.25, "O": -2.56, "Ti": 4.79}}, "run_times": ["r²SCAN+rVV10 relaxation, perturbation theory with a field and Allen–Feldman sums in our DFT code (102 atoms): 854 s on 16 vCPUs (AMD EPYC)."]}